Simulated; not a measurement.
{"formula": "K3Nd(PO4)2", "space_group": "P2_1/m", "property": "refractive index and optical absorption", "method": {"name": "r²SCAN by independent particles, moved to HSE06's gap, without excitons, local fields, phonons or spin–orbit coupling", "program": "our DFT code"}, "notes": ["The 4f electrons of Nd are held in the core, so every transition from or to them is missing, and the real crystal can absorb light below these onsets.", "The onsets share the error of HSE06's gap. In our tests on 19 crystals other than halides to which it gave over 6 eV, HSE06 missed the measured gap, mostly an edge of absorption, by 0.65 eV on average, and was usually too narrow.", "The remaining notes are on the crystal's structure and ground state.", "Nd is calculated as trivalent, with its 4f electrons held in the core, so their moment and levels are left out. Its PAW file is pslibrary's, regenerated with an added f projector that was set by agreement with VASP.", "The gap in r²SCAN is usually too narrow, but the 4f levels that are left out, above all Pr's and Tb's, can really lie inside a wide gap, and make the real one narrower still."], "values": {"refractive_index_at_long_wavelengths": 1.64, "electronic_permittivity": 2.71, "refractive_index_at_589_nm": 1.66, "refractive_index_at_589_nm_by_polarisation": {"at 22° from a": 1.65, "along b": 1.66, "at 23° from c": 1.67}, "birefringence_at_long_wavelengths": 0.01, "birefringence_at_589_nm": 0.011, "abbe_number": 68, "onset_of_direct_absorption_at_1_per_μm_eV": 6.99, "onset_above_band_gap_eV": 0.28, "onset_of_direct_absorption_at_10_per_μm_eV": 7.37, "direct_absorption_at_589_nm_per_μm": 0, "efficiency_of_an_ideal_solar_cell_0.5_μm_thick_by_direct_absorption_percent": 0.0}, "structure": {"cell": {"a": 7.439, "b": 5.649, "c": 9.551, "beta": 90.77}, "sites": [["K", "2e", 0.008, 0.25, 0.1898], ["K", "2e", 0.3001, 0.25, 0.9173], ["K", "2e", 0.863, 0.25, 0.5942], ["Nd", "2e", 0.5069, 0.25, 0.2926], ["P", "2e", 0.3033, 0.25, 0.5745], ["P", "2e", 0.7359, 0.25, 0.9141], ["O", "2e", 0.2166, 0.25, 0.4261], ["O", "2e", 0.509, 0.25, 0.5547], ["O", "2e", 0.6789, 0.25, 0.0693], ["O", "2e", 0.9398, 0.25, 0.9002], ["O", "4f", 0.2459, 0.0266, 0.6555], ["O", "4f", 0.3434, 0.5274, 0.159]], "relaxed_in": "r²SCAN", "starting_structure": "a calculated one from the Materials Project"}, "ground_state": {"method": "r²SCAN", "program": "our DFT code", "energy_above_hull_meV_per_atom": 0, "magnetic_order_without_4f_moments": "none"}, "notes_on_the_results": {"notes": ["Every transition is moved up by 1.08 eV, which makes the least direct gap 6.75 eV, as in HSE06. The band gap in HSE06 is 6.71 eV, and without phonons nothing is absorbed between the two.", "The transition across r²SCAN's least direct gap, at Γ, is weak: its Kane energy 2|p|²/m is 0.18 eV, as a mean over polarisations. The first transition at that point whose mean Kane energy is 1 eV or more lies 0.57 eV higher.", "Some polarisation reaches 1 per μm at 6.84 eV, and at 7.16 eV all of them do, a spread of 0.32 eV. The first polarisation lies along b and the last at 33° from a, 90° apart.", "Up to 14 eV, the mean ε₂, smoothed, has peaks of 1.7 at 7.9 eV and 3.2 at 10.6 eV."], "on_the_method": {"known_error": "We have no test with 4f electrons held in the core, and in our tests on 54 other crystals with direct gaps over 1.2 eV, it missed the refractive index measured below the gap by 3% on average."}}, "run_times": {"this_property": ["Our DFT code, HSE06 single point with band energies (28 atoms, 18 k-points, bands at 7 k-points): 3.2 min on 16 vCPUs (AMD EPYC).", "Our DFT code, r²SCAN single point with independent-particle optics, 2 runs (28 atoms, 48 k-points): 14 s (1 k-point for the optics, 69 empty bands) and 3.5 min (101 empty bands) on 16 vCPUs (AMD EPYC).", "Together these used 1.8 vCPU-hours."]}}